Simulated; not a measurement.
{"formula": "VMnFeIr", "space_group": "F-43m", "property": "optical response and colour of a metal", "method": {"name": "r²SCAN", "program": "dft", "known_error": "In our tests on 21 metals, its reflectance near 633 nm missed the measured one by 4 percentage points in the median, but by 19 to 28 in copper, TiN and AuAl₂, and in an earlier test by 38 in VN."}, "notes": ["The spectrum is that of independent particles, without local fields or spin–orbit coupling. The free electrons' damping isn't calculated, but taken as 0.1 eV. The transitions between bands are smeared by 0.1 eV, and their lifetimes, which would smooth peaks and dips, are left out.", "A reflectance is a flat surface's at normal incidence, and the colour is that of its mirror reflection in daylight. They and ε are means over polarisations. The film is free-standing and has that mean ε, and the sunlight is AM1.5G. The sphere is far smaller than the wavelength, and a value for a range is a mean over photon energy. The dip is the lowest clear local minimum from 390 to 750 nm, and its place is only rough.", "These are the figures of the magnetic order that is given, and can change much with that order. The plasma energy and colour can be far off if the moments are false.", "The lowest plasmon is taken as the first energy at which ε₁ rises through zero with an ε₂ under 2, or under 5 if that zero is sharp. The strongest peak of energy loss can lie far higher. Over 8 eV ε₁ often grazes zero, so the plasmon can be many eV wide, and another zero could have counted. Its energy hasn't been tested against measurement.", "The remaining notes are on the crystal's structure and ground state.", "r²SCAN puts the magnetic metals Cr, Fe and Co too low in energy beside many of their compounds, so one that has been made can seem unstable, most of all where that element is among its competing phases.", "r²SCAN can give a metal moments that are too large, or that the real one lacks, and can choose the wrong order."], "structure": {"cell": {"a": 5.94}, "sites": [["V", "4a", 0, 0, 0], ["Mn", "4b", 0.5, 0.5, 0.5], ["Fe", "4c", 0.25, 0.25, 0.25], ["Ir", "4d", 0.75, 0.75, 0.75]], "relaxed_in": "r²SCAN", "starting_structure": "a calculated one from the Alexandria database"}, "values": {"unscreened_plasma_energy_of_free_electrons_eV": 2.93, "lowest_plasmon_eV": 14.51, "interband_onset_eV": null, "reflectance_percent": {"450 nm": 66, "550 nm": 59, "633 nm": 66, "650 nm": 66}, "permittivity_at_633_nm": {"ε1": -5.6, "ε2": 39}, "dip_in_reflectance": {"wavelength_nm": 550, "reflectance_percent": 59}, "interband_ε2": {"0.5 eV": 68, "0.75 eV": 66, "1 eV": 60, "1.25 eV": 65, "1.5 eV": 44, "2 eV": 37, "3 eV": 20, "5 eV": 10}, "plasmonic_quality_−ε1/ε2_at_633_nm": 0.14, "colour_CIELAB": {"L*": 83, "a*": 4, "b*": -3, "C*": 5}, "sunlight_absorbed_by_an_opaque_piece_percent": 35, "daylight_through_a_10_nm_film_percent": 13, "absorption_of_a_small_sphere_in_water_um2_per_um3": {"400 to 700 nm": 9.0, "700 to 1350 nm": 2.7}, "mean_interband_ε2_from_800_to_2500_nm": 61}, "ground_state": {"method": "r²SCAN", "program": "dft", "energy_above_hull_meV_per_atom": 94, "magnetic_order": "ferrimagnetic"}, "notes_on_the_results": {"notes": ["The mean ε₁ first rises through zero at 0.29 eV, but with an ε₂ of 86 that is too damped to count as a plasmon. The lowest zero that is sharp, or has little loss, is the plasmon at 14.51 eV.", "Up to 8 eV, the mean ε₂ of the transitions between bands has a local peak of 67 at 0.6 eV. It is already over 1 at 0.3 eV, the lowest energy that is looked at, so no onset is given. A clear window, in which it stays under 1 just above the plasmon, is looked for only where the plasmon lies under 5 eV.", "The absorption of a small sphere of it in water has no strong, clear peak between 0.5 and 5 eV, but rises to 52 μm² per μm³ by 5 eV. The sphere's plasmon needs ε₁ near −3.5 and a small ε₂."]}, "run_times": {"this_property": ["r²SCAN single point with independent-particle optics (4 atoms, 16×16×16 k-mesh, 72 bands, k·p interpolation between the k-points, spin-polarised): 2.1 min on 4 vCPUs (Intel Xeon)."]}}